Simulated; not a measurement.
{"film": "amorphous In–Zn oxide (In:Zn = 2:1)", "defect": "a proton", "series": "Protons in whole cells of amorphous In–Ga–Zn oxides, from film to film", "method": "Plane-wave PAW DFT in our DFT code, at the one k-point (¼, ¼, ¼) and at the film's own fixed lattice. r²SCAN found the structures, with the middle of a smooth cutoff at 330 eV in the searches and then at 540 eV. HSE06, DD-PBE0 and HISS are single points at those structures, at 510 eV. DD-PBE0 has 1/ε∞ = 0.246 of exact exchange, by the film's calculated ε∞, and HISS is a double range-separated hybrid. An even number of electrons was relaxed without spin, and then tested for a lower magnetic state in r²SCAN, but not in the hybrids. \"HSE06, relaxed\" has each structure converged again in HSE06. The search alone was at the k-point (½, ½, ½). A site is named by the metals about its O in the perfect film. The proton was relaxed from three starts on every O, and from more on the lower ones, with no anneal of the film. The hydride was relaxed in holes throughout the cell, and again about the lowest. A minimum or a hop wasn't kept if its atoms that move over 0.5 Å are 20 or more, and form a chain across the cell, and so join their own images. A glass can relax for good when it's disturbed. So at low or limiting minima the defect was undone and the film relaxed, and any gain of over 0.05 eV was added back there, and at each minimum that is nearer to that film than to the first. That test can miss a gain, so a low site may still owe some of its depth to one. It can also find a gain that a form hadn't taken, which puts that form too high. At −1, H was also searched throughout the cell as a hydroxyl beside two electrons that metals trap, mostly by drawing two metals together as the O between them made way. That search was at (¼, ¼, ¼), and passed over any form whose undoing left the glass itself lower. Each such form has its own correction for images. It had no hops, so how fast it arises is unknown. Hops between those minima were then tried in rounds, the likeliest to carry the flow first, by nudged elastic bands or from guessed saddles, and each saddle was converged and relaxed down both sides. It gets the lesser of their gains, and lies no lower than either. A converged elastic band also joins its own ends, at its top, and a low one that failed to was run longer, with twice the images. A band can step over a narrow saddle or a gain, or pass through a minimum or a hop that spans the cell, and so may join its ends too low. The search paired only minima whose O lie within 3.5 Å in the perfect film, and tried at most two hops between two O. But the film can shift two O together, so a last stage also allowed pairs whose O lie further apart, and any hop that was guessed to be low. It tried those that were likely to lower the way across, in up to six rounds. The long-range barrier is the top of the lowest way that was found from a site to its own periodic image, over the cell's lowest site, without the zero-point energy. The diffusivity D is that of one defect in equilibrium on the whole periodic network, as the mean of three axes. The search aims at the lowest way in any direction, so D is often that of one channel, which repeats from cell to cell. Rates are from harmonic transition-state theory with quantum modes and no thermal expansion, times Skodje and Truhlar's tunnelling factor for a parabolic barrier. A prefactor is one saddle's rate divided by exp(−barrier/kT), so it includes the zero-point energy, which the barrier leaves out. Every method's rate has r²SCAN's prefactor, in which any other mode within 15 cm⁻¹ of zero counts as 15. The modes are the whole cell's, at the search's settings. A site's share of the time includes its vibrations' free energy, and a rate from the lowest site counts only for that site's share. Only the sites and saddles that matter most were converged at 540 eV, and have their own hybrids and modes. The rest keep the search's energies, moved as those moved on average, though a hybrid can reorder them by a few tenths of an eV. A linear fit of ours, of the hybrids' energies to interatomic distances, then picked any further minima of charge +1 that a hybrid might put under the lowest, and up to three of those were converged too. One was passed over if it lay in another relaxed film, or if its own or a neighbour's undoing showed a gain in r²SCAN, or by that fit one of over half its depth in a hybrid. No value is the fit's. It also picked saddles to converge, where their assumed heights made a hybrid's way across seem too low or too high. A step's free energy is never taken as lower than that of either end. Where unconverged minima more than halved D in that way, the weightiest were converged too. A missed hop would make D too low, and a missed deeper site too high. A real film also has rarer and deeper sites than one cell, and other defects that trap, so fewer defects should move more slowly there. A formation energy has the Fermi level at the same method's conduction edge, with the atoms at rest, counts O from ½O₂ and H from ½H₂, and has Kumagai and Oba's correction for a charge's images, as the mean over the cell's converged structures at that charge. The level is the Fermi level at which the lowest forms that were found at the two charges tie, wherever they lie in the cell. It's counted from that edge, so one in the gap is negative. D at the edge is for the Fermi level at the conduction edge, if the proton freely becomes the cell's lowest hydride or, where that was searched, its lowest hydroxyl beside two trapped electrons, which are assumed not to move. It counts H's own three modes in each. A hydride can in fact hop, which may raise it by several decades where the (+1/−1) level is in the gap, while a lower form at −1 would lower it. In, Ga and Zn count as bonded to O within 2.65, 2.35 and 2.5 Å, and to H within 2.45, 2.2 and 2.25. A bond to O is broken or made if it passes that by 0.15 Å on both sides.", "film's_making": "The film is modelled by 8 cubic, periodic and stoichiometric cells of 168 atoms, with no surface and no hydrogen of their own. A learned potential cooled each from a melt, at 30 K/ps from 1,900 to 700 K, at no pressure. Most compositions were cooled more slowly, but those like this one then tend to crystallise. r²SCAN relaxed the cells to zero pressure, though a cube keeps a shear stress of about 1 GPa, and aged them: it put a vacancy (neutral, and +2) or a proton at each O, or a hydride beside each metal atom, relaxed, undid that and relaxed again, and kept any form that was over 0.04 eV lower with no O–O or metal–metal bond. A wider search can still find lower ones. A sputtered or ALD film isn't made so, and its structure may differ.", "known_errors": "In six cells of different compositions, r²SCAN's search went on with more starts at every O and about 70% more hops, but within its limits on which minima it pairs. That moved the barrier by at most 0.04 eV (3%), and D at 300 °C by at most 0.4 of a decade. An anneal by a learned potential, of 32 ps at up to 900 K, then led to a deeper site in two, by 0.12 and 0.18 eV (9 and 15% of the barrier, and about a decade in D), or in all six, by up to 0.5, if changes that span the cell count. In 14 cells the lowest site and the two weightiest saddles were converged again in a cell eight times as large, in r²SCAN at the lower cutoff and with no new search. The heights of 27 saddles moved by 0.12 eV (root mean square; 9% of the mean barrier), and by up to 0.3, while 1 didn't converge. None of those cells was of lowered density. Some of a site's depth in a hybrid may be a gain of the film's that r²SCAN lacks. The remaining tests were of single hops in such films. At the full cutoff and with opposite finite differences, 12 hops' r²SCAN prefactors moved by 0.08 of a decade (root mean square; 20%), but the harmonic approximation itself wasn't tested. At the same structures, 31 r²SCAN barriers differed in VASP by 0.05 eV (root mean square; 6%). Against the RPA at the same structures, 36 barriers of defects with H were on average 12% lower in r²SCAN, and 7 to 8% in HSE06 and DD-PBE0, while HISS's scattered by 12%. For 24 of bare vacancies, the root mean square difference was 5% in HSE06 and DD-PBE0, 10% in r²SCAN and 14% in HISS.", "lab_check": "For H⁺ in crystalline In₂O₃, HSE06's diffusivity at 450 °C was 6 times the measured one, within our bar of 30 times, but its activation energy was 44% (0.21 eV) too high, which misses our bar of 25%. In amorphous InGaZnO₄, HSE06's diffusivity (a geometric mean of eight cells) was off from four measured ones by a factor of 12 (from the logarithms' root mean square), within the bar of 30, being about 12 times too low at 100 °C and 19 times too high at 400. Its activation energy was 54% (0.44 eV) over the slope through those four, which misses the bar of 25%, and the other methods' were 46 to 68% over. The search was widened after the first comparison, in which HSE06 had a factor of 14 and 61%. The four are from one study, by way of a later paper's figure, of films rich in H whose ratio we took to be 1:1:1, and don't lie on one line: deuterium's slope up to 200 °C is 0.89 eV, and H's from 300 °C is 1.29. In crystalline ZnO, where we set no bar as measured slopes disagree, HSE06's diffusivity at 300 °C was about 85 times two measured ones, which traps may lower. Models of films' anneals and transistors' drift that were built on like calculations have missed their tests against measurements.", "cell": {"name": "cell 2", "atoms": "In48 Zn24 O96", "side_Å": 13.0, "film's_density_g/cm³": 6.48, "defects_per_cm³": "5e+20"}, "search": "432 relaxations and 390 tried hops (30 of them in the last stage) gave 366 minima and 310 saddles that were kept. Of those, 7 sites and 15 tops were converged at 540 eV and kept, which in r²SCAN at 300 °C have 95% of the defect's time and 80% of the resistance. The main ones are given.", "lowest_sites": [{"site": "O 135 (In2Zn)", "hydrogen": [{"nearest_O_Å": 0.978, "next_O_Å": 2.0, "between_those_O_Å": 2.89, "nearest_O's_metals": "Zn at 2.02 Å (4 O), In at 2.25 Å (6 O), In at 2.55 Å (7 O)", "Bader_charge_e": 0.59}], "film's_change": {"furthest_move": "O by 0.68 Å", "move_over_0.5_Å": "1 O", "bonds_made": "1 In–O"}, "over_the_lowest_eV": {"r²SCAN": 0.0, "HSE06": 0.0, "DD-PBE0": 0.0, "HISS": 0.0, "HSE06, relaxed": 0.0}, "share_of_the_defect's_time_in_r²SCAN": {"100 °C": "69%", "400 °C": "34%"}}, {"site": "O 112 (In2Zn2)", "hydrogen": [{"nearest_O_Å": 0.997, "next_O_Å": 1.69, "between_those_O_Å": 2.65, "nearest_O's_metals": "In at 2.08 Å (5 O), In at 2.10 Å (5 O)", "Bader_charge_e": 0.63}], "film's_change": {"furthest_move": "Zn by 2.11 Å", "move_over_0.5_Å": "4 Zn and 3 O", "bonds_broken": "6 Zn–O", "bonds_made": "1 In–O and 5 Zn–O"}, "over_the_lowest_eV": {"r²SCAN": 0.08, "HSE06": 0.15, "DD-PBE0": 0.14, "HISS": 0.17, "HSE06, relaxed": 0.15}, "share_of_the_defect's_time_in_r²SCAN": {"100 °C": "2%", "400 °C": "2%"}}, {"site": "O 74 (InZn2)", "hydrogen": [{"nearest_O_Å": 0.985, "next_O_Å": 1.97, "between_those_O_Å": 2.94, "nearest_O's_metals": "Zn at 2.07 Å (4 O), Zn at 2.12 Å (4 O), In at 2.19 Å (5 O)", "Bader_charge_e": 0.61}], "film's_change": {"furthest_move": "Zn by 0.22 Å"}, "over_the_lowest_eV": {"r²SCAN": 0.11, "HSE06": 0.19, "DD-PBE0": 0.19, "HISS": 0.27}, "share_of_the_defect's_time_in_r²SCAN": {"100 °C": "16%", "400 °C": "30%"}, "notes": ["Converging it again in HSE06 moved an atom by 0.8 Å, to another structure, so that has no value."]}], "lowest_way_across_in_r²SCAN": {"steps": 14, "sites": "O 109 (InZn2), O 167 (In2Zn2), O 99 (InZn3), O 103 (In2Zn2), O 141 (In2Zn), O 139 (In2Zn), O 109 (InZn2)"}, "limiting_steps": [{"step": "the proton moves to another O", "top": "a saddle", "sites": ["In3", "In4"], "H_moves_Å": 2.18, "film's_change": {"furthest_move": "O by 0.81 Å", "move_over_0.5_Å": "2 O", "bonds_broken": "3 In–O", "bonds_made": "1 In–O and 1 Zn–O"}, "hydrogen": [{"nearest_O_Å": 1.157, "next_O_Å": 1.35, "between_those_O_Å": 2.45, "nearest_O's_metals": "In at 2.12 Å (5 O), In at 2.27 Å (6 O), In at 2.27 Å (6 O)", "Bader_charge_e": 0.6}], "atoms_within_3.5_Å_of_the_moving_H_xyz": "H 0.00 0.00 0.00; O -0.92 0.69 -0.14; O 1.24 -0.33 0.44; In 0.21 1.27 1.75; In -0.29 1.27 -2.08; O -1.26 -0.11 2.57; O -1.76 -1.99 -1.38; In 1.68 -2.44 0.83; O 1.72 1.57 -2.06; O 0.19 -0.59 -3.06; In 2.90 1.11 -0.38; Zn -0.06 -2.27 -2.21; O 1.80 2.48 0.83; In -2.19 2.56 0.09; O -0.64 3.21 -1.17", "imaginary_wavenumber_cm⁻¹": 961, "over_the_lowest_site_eV": {"r²SCAN": 1.51, "HSE06": 1.53, "DD-PBE0": 1.53, "HISS": 1.6, "HSE06, relaxed": 1.53}, "prefactor_from_r²SCAN's_lowest_site_THz": {"100 °C": 5000.0, "200 °C": 1900.0, "300 °C": 1100.0, "400 °C": 740.0}, "share_of_the_network's_resistance_in_r²SCAN": {"100 °C": "27%", "400 °C": "20%"}}, {"step": "the proton turns on its O", "top": "a saddle", "sites": ["In3"], "H_moves_Å": 2.24, "film's_change": {"furthest_move": "O by 0.29 Å"}, "hydrogen": [{"nearest_O_Å": 0.96, "next_O_Å": 2.65, "between_those_O_Å": 3.48, "nearest_O's_metals": "In at 2.16 Å (5 O), In at 2.18 Å (6 O)", "Bader_charge_e": 0.5}], "atoms_within_3.5_Å_of_the_moving_H_xyz": "H 0.00 0.00 0.00; O -0.64 0.53 0.49; In -0.03 -1.75 -1.54; In 0.64 1.63 1.83; O 1.26 -0.28 -2.32; In -2.29 1.11 -0.82; O 0.91 -2.53 0.33; O -1.49 -0.36 -2.24; O 1.56 2.41 0.04; In 2.49 0.94 -1.13; Zn 1.05 -1.62 2.21; O 1.93 0.11 2.43; O -1.61 -2.74 -0.61; O -0.90 2.42 -2.05; O 3.24 -0.60 -0.10; O -0.77 -1.43 2.90; O -3.40 -0.32 0.62", "imaginary_wavenumber_cm⁻¹": 417, "over_the_lowest_site_eV": {"r²SCAN": 1.4, "HSE06": 1.41, "DD-PBE0": 1.41, "HISS": 1.46, "HSE06, relaxed": 1.42}, "prefactor_from_r²SCAN's_lowest_site_THz": {"100 °C": 220.0, "200 °C": 210.0, "300 °C": 210.0, "400 °C": 210.0}, "share_of_the_network's_resistance_in_r²SCAN": {"100 °C": "25%", "400 °C": "11%"}}, {"step": "the film rearranges about the defect", "top": "a saddle", "sites": ["InZn2"], "H_moves_Å": 1.95, "film's_change": {"furthest_move": "Zn by 2.40 Å", "move_over_0.5_Å": "2 Zn and 1 O", "bonds_broken": "1 In–O and 3 Zn–O", "bonds_made": "3 Zn–O"}, "hydrogen": [{"nearest_O_Å": 0.966, "next_O_Å": 2.2, "between_those_O_Å": 3.11, "nearest_O's_metals": "Zn at 1.96 Å (4 O), In at 2.12 Å (6 O)", "Bader_charge_e": 0.56}], "atoms_within_3.5_Å_of_the_moving_H_xyz": "H 0.00 0.00 0.00; O 0.66 0.53 -0.47; O -1.91 -0.39 1.03; Zn 2.30 -0.40 0.11; O 1.18 -1.85 0.81; O -0.93 -1.16 -1.94; Zn -1.09 1.33 1.79; In -0.32 0.90 -2.31; In -0.31 -1.57 2.28; O 0.18 0.38 2.82; In -2.77 -0.71 -0.88; In 0.29 -2.88 -0.85; O -2.37 1.29 -1.55; O -0.74 2.96 0.68; O 2.38 1.88 1.11", "imaginary_wavenumber_cm⁻¹": 77, "over_the_lowest_site_eV": {"r²SCAN": 1.34, "HSE06": 1.36, "DD-PBE0": 1.37, "HISS": 1.4, "HSE06, relaxed": 1.36}, "prefactor_from_r²SCAN's_lowest_site_THz": {"100 °C": 7.7, "200 °C": 8.5, "300 °C": 9.1, "400 °C": 9.5}, "share_of_the_network's_resistance_in_r²SCAN": {"100 °C": "18%", "400 °C": "11%"}, "sets_the_barrier_in": ["r²SCAN", "HSE06", "DD-PBE0", "HSE06, relaxed"]}, {"step": "the film rearranges about the defect", "top": "a saddle", "sites": ["In2Zn2"], "H_moves_Å": 0.72, "film's_change": {"furthest_move": "O by 0.92 Å", "move_over_0.5_Å": "1 O and 2 Zn", "bonds_broken": "2 In–O and 2 Zn–O", "bonds_made": "1 In–O and 2 Zn–O"}, "hydrogen": [{"nearest_O_Å": 0.985, "next_O_Å": 1.83, "between_those_O_Å": 2.63, "nearest_O's_metals": "Zn at 2.13 Å (4 O), In at 2.17 Å (5 O), In at 2.24 Å (5 O), Zn at 2.45 Å (4 O)", "Bader_charge_e": 0.61}], "atoms_within_3.5_Å_of_the_moving_H_xyz": "H 0.00 0.00 0.00; O 0.25 0.50 -0.81; O 0.44 0.06 1.77; Zn 0.95 1.59 0.89; Zn -0.92 -1.60 -1.28; O -1.81 -1.33 0.42; Zn -1.26 -0.70 2.24; In 2.09 0.14 -1.90; O -0.89 2.59 0.78; O 2.77 -1.05 -0.37; In -0.88 1.92 -2.13; O -0.62 -1.05 -2.99; O -2.76 1.29 -1.38; Zn -3.37 -0.35 -0.28", "imaginary_wavenumber_cm⁻¹": 55, "over_the_lowest_site_eV": {"r²SCAN": 1.45, "HSE06": 1.45, "DD-PBE0": 1.46, "HISS": 1.48}, "prefactor_from_r²SCAN's_lowest_site_THz": {"100 °C": 200.0, "200 °C": 200.0, "300 °C": 190.0, "400 °C": 190.0}, "share_of_the_network's_resistance_in_r²SCAN": {"100 °C": "0%", "400 °C": "0%"}, "sets_the_barrier_in": ["HISS"], "notes": ["Here, a run in relaxed HSE06 failed."]}], "long-range_barrier_eV": {"r²SCAN": 1.34, "HSE06": 1.36, "DD-PBE0": 1.37, "HISS": 1.49, "HSE06, relaxed": 1.36}, "its_range_across_methods": {"eV": 0.15, "percent_of_their_mean": 11}, "that_barrier_plus_the_lowest_site's_formation_energy_eV": {"r²SCAN": -0.4, "HSE06, relaxed": -0.18}, "level_(+1/−1)_between_the_lowest_forms,_with_H⁻_alone_at_−1,_from_the_conduction_edge_eV": {"r²SCAN": 1.41, "HSE06": 1.3, "DD-PBE0": 1.01, "HISS": 0.94, "HSE06, relaxed": 1.24}, "that_level_with_the_lower_of_H⁻_and_a_hydroxyl_beside_two_trapped_electrons_eV": {"r²SCAN": 1.14, "HSE06": 0.89, "DD-PBE0": 0.6, "HISS": 0.51, "HSE06, relaxed": 0.84}, "methods_agree_on_that_one's_sign": true, "note_on_it": "In r²SCAN it rests on a shallow trap, whose electrons the band may take in a larger cell.", "diffusivity": {"100 °C": {"log10_of_D_in_cm²/s": {"r²SCAN": -18.8, "HSE06": -19.0, "DD-PBE0": -19.0, "HISS": -20.1, "HSE06, relaxed": -19.0}, "range_in_decades": 1.2, "log10_of_D_at_the_edge": "the same", "proton's_over_deuteron's_in_r²SCAN": 2.1}, "200 °C": {"log10_of_D_in_cm²/s": {"r²SCAN": -15.0, "HSE06": -15.1, "DD-PBE0": -15.1, "HISS": -15.9, "HSE06, relaxed": -15.0}, "range_in_decades": 0.9, "log10_of_D_at_the_edge": "the same", "proton's_over_deuteron's_in_r²SCAN": 1.8}, "300 °C": {"log10_of_D_in_cm²/s": {"r²SCAN": -12.6, "HSE06": -12.5, "DD-PBE0": -12.6, "HISS": -13.2, "HSE06, relaxed": -12.5}, "range_in_decades": 0.7, "log10_of_D_at_the_edge": "the same", "proton's_over_deuteron's_in_r²SCAN": 1.6}, "400 °C": {"log10_of_D_in_cm²/s": {"r²SCAN": -10.9, "HSE06": -10.8, "DD-PBE0": -10.8, "HISS": -11.3, "HSE06, relaxed": -10.7}, "range_in_decades": 0.5, "log10_of_D_at_the_edge": "the same", "proton's_over_deuteron's_in_r²SCAN": 1.5}}, "Arrhenius_fit_of_D": {"activation_energy_eV": {"r²SCAN": 1.33, "HSE06": 1.37, "DD-PBE0": 1.37, "HISS": 1.46, "HSE06, relaxed": 1.37}, "log10_of_D0_in_cm²/s": {"r²SCAN": -0.9, "HSE06": -0.5, "DD-PBE0": -0.5, "HISS": -0.4, "HSE06, relaxed": -0.5}}, "notes": ["The defect was undone at 59 minima of charge +1, and the film gained under 0.05 eV at each.", "At 1 of these sites and saddles the modes failed, or didn't suit a minimum or a saddle, so the others' stand in.", "The last stage ended with some hops still worth trying.", "At 5 of the converged sites and tops the run in relaxed HSE06 failed or moved away, so the HSE06 single point stands in, plus the others' mean change on relaxing."], "run_times": ["rough r²SCAN relaxations of a search, in our DFT code, 63 runs (168 atoms): 55 to 316 s each on 4 vCPUs (AMD EPYC, Intel Xeon).", "rough r²SCAN searches for saddles, from guesses or nudged elastic bands, with their descents, in our DFT code, 120 runs (169 atoms): 559 to 4,492 s each on 4 vCPUs (AMD EPYC, Intel Xeon).", "rough r²SCAN nudged elastic bands with twice the images, and their saddles and descents, in our DFT code (169 atoms): 548 s on 8 vCPUs (AMD EPYC).", "rough r²SCAN searches for saddles, from guesses or nudged elastic bands, with their descents, in our DFT code, 30 runs (169 atoms): 64 to 634 s each on 8 vCPUs (AMD EPYC, Intel Xeon).", "rough r²SCAN relaxations of a search, in our DFT code, 2 runs (168 atoms): 24 to 33 s each on 8 vCPUs (AMD EPYC).", "r²SCAN relaxation and single point, in our DFT code, 7 runs (169 atoms): 11 to 18 s each on one H200.", "single points in HSE06, DD-PBE0, HISS, with the search for lower states, in our DFT code, 15 runs (169 atoms): 36 to 55 s each on one H200.", "HSE06 relaxation and single point, in our DFT code, 7 runs (169 atoms): 20 to 21 s each on one H200.", "the whole cell's rough r²SCAN force constants, by finite differences, in our DFT code, 18 runs (169 atoms): 121 to 168 s each on one H200.", "the whole cell's rough r²SCAN force constants, by finite differences, in our DFT code, 4 runs (169 atoms): 135 to 153 s each on one H100.", "r²SCAN saddle search and single point, in our DFT code, 12 runs (169 atoms): 12 to 18 s each on one H200.", "HSE06 saddle search and single point, in our DFT code, 7 runs (169 atoms): 27 to 58 s each on one H200.", "single points in HSE06, DD-PBE0, HISS, with the search for lower states, in our DFT code, 4 runs (169 atoms): 2,433 to 3,139 s each on 16 vCPUs (Intel Xeon).", "HSE06 saddle search and single point, in our DFT code, 4 runs (169 atoms): 937 to 4,033 s each on 16 vCPUs (AMD EPYC, Intel Xeon).", "the molecule H₂ in each method, in our DFT code (2 atoms): 141 s on 8 vCPUs (AMD EPYC).", "r²SCAN saddle search and single point, in our DFT code, 3 runs (169 atoms): 336 to 646 s each on 8 vCPUs (AMD EPYC, Intel Xeon).", "single points in HSE06, DD-PBE0, HISS, with the search for lower states, in our DFT code, 3 runs (169 atoms): 44 to 57 s each on one H100.", "HSE06 saddle search and single point, in our DFT code, 2 runs (169 atoms): 52 to 62 s each on one H100."]}